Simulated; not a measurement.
{"material": "amorphous SiO₂/largely crystalline HfO₂ with an oxide layer of 75% Sr and 25% Eu", "family": "dipole layers between amorphous silica and largely crystalline hafnia", "design": {"dopant": "Eu", "codopant": "Sr", "share": 75}, "added_cations_1e14_per_cm2": {"Eu": 1.81, "Sr": 5.44}, "method": "Learned potentials made this structure. NEP89 quenched the two films, and PET-MAD relaxed them, and then, with every mass set to 25 u, melted the middle of the stack at 5000 K, held it at 3200 K for 4.5 ps, cooled it to 1400 K in 9 ps and then to 100 K, and relaxed it. r²SCAN in VASP at 420 eV (PAW, Γ point, dipole correction) then relaxed it for up to 12 steps, towards 0.12 eV/Å. Atoms tagged 0 stayed where the potentials put them, and those tagged 2 moved as one body. A threshold shift is the vacuum step of a blank, which is the same stack with a layer of HfO₂, less this stack's. The learned potential is poor for open 4f shells, so it melted Y in place of Eu, and only the DFT relaxation tells the two apart. There Eu is trivalent, with its 4f electrons held in the core, so their levels are left out of the gap. Our DFT code has no PAW file of Eu, Gd or Yb with 4f in the core, so VASP calculated these cells. The undoped ones are our DFT code's.", "check_against_measurements": "This method missed its check: for six elements, differences between mean shifts were 0.32 V off, where 0.25 was allowed and predicting no change gives 0.44. That supports a large change's direction, and not its size. The other quantities are unchecked. No measured shift was compared for Eu. Measured with Sr alone, in other stacks: the most negative of five caps of unknown dose (Kirsch et al., Applied Physics Letters, 2008), whose shifts were 0.25 to 0.6 V in size (Sivasubramani et al., VLSI Symposium 2007).", "limits": "There is no silicon channel, gate metal or fixed charge, and the layer was put at the interface by hand. The potentials have no explicit long-range electrostatics. PET-MAD's energies favour large dipoles more than r²SCAN's do, so it probably exaggerates differences between layers. The slab's free faces can set its gap. The melt's height is fixed by an assumed volume for each oxide, which the added thickness mostly repeats.", "note": "This is one small glass. Its step scatters from glass to glass by 0.6 to 1.2 V, depending on the layer, so only the mean of many is a prediction. A state's shares are of its weight inside VASP's PAW spheres, and another division would give other shares.", "zero_of_the_shifts": "The blank only adds HfO₂ to HfO₂, which should shift nothing, yet its vacuum step lies 0.26 ± 0.05 V from that of the stack with no layer, for an unknown cause. So the zero of these shifts is unsure by about that much, and those from the blank were mostly more negative than the measured ones.", "threshold_shift_of_all_cells_V": {"mean": -1.008, "standard_error": 0.083, "cells": 128, "mean_from_the_stack_with_no_layer": -0.743}, "r2SCAN": {"vacuum_step_hafnia_less_silica_eV": -0.473, "slab_gap_eV": 3.445, "highest_filled_state_shares": {"O": 0.9, "Si": 0.0, "Hf": 0.08, "Sr": 0.01, "Eu": 0.01}, "lowest_empty_state_shares": {"O": 0.59, "Si": 0.34, "Hf": 0.0, "Sr": 0.04, "Eu": 0.03}, "threshold_shift_V": -0.275, "largest_force_left_eV_per_angstrom": 0.115, "dopants": {"Eu": {"effective_coordination_number": 5.06, "oxygen_bond_angstrom": 2.304, "share_of_its_oxygens_on_Si": 0.64, "share_of_its_oxygens_on_Hf": 0.55}, "Sr": {"effective_coordination_number": 5.07, "oxygen_bond_angstrom": 2.501, "share_of_its_oxygens_on_Si": 0.71, "share_of_its_oxygens_on_Hf": 0.5}}, "Si_O_Si_bridges": 39, "oxygens_on_one_Si": 18, "O_O_bonds": 0}, "structure_from_the_learned_potentials": {"cell_angstrom": [10.5, 10.5, 29.0], "elements": "O Si Si O Si Si O O O O O O O O Si Si O Si O O Si O Si O O O O O O O O O Si Si Si Si O Si O O O O O O O O O Si Si Si O O Si O Si Si Si O O Si O Si O O O O O O O O Si O O O O Hf O Hf Hf O O Hf O O Hf O O O O O O O O O Hf O O O O Hf Hf O Hf Hf Hf O O Hf O Hf O O Hf Hf Hf O Hf O Hf Hf O Hf O O O O O O O O O O O O Hf O O Hf O O Hf Hf O O Sr O O Sr O O Sr O O Sr Eu Sr Sr Eu O O O", "tags": "00111101010010011110101010000111100000111001111110000100010111100000100121211221211121122222111212121221122221222221121211111112212111122221121211111111111111111", "positions_angstrom": [[3.792, 8.636, 7.732], [7.759, 6.128, 5.999], [8.933, 0.941, 9.307], [4.594, 9.101, 12.511], [10.303, 8.841, 8.891], [1.232, 8.664, 11.704], [2.529, 9.743, 5.803], [3.839, 4.966, 9.853], [0.84, 8.974, 7.606], [9.646, 7.383, 8.96], [9.82, 1.981, 8.135], [0.315, 0.647, 6.115], [0.435, 9.091, 10.347], [5.934, 2.507, 5.709], [5.158, 8.145, 8.473], [7.976, 7.611, 14.964], [1.035, 4.636, 14.242], [3.193, 1.134, 9.175], [2.969, 6.757, 14.239], [5.305, 6.587, 8.091], [0.966, 3.719, 12.91], [7.894, 6.068, 7.61], [3.301, 3.8, 10.872], [7.062, 10.428, 5.663], [6.086, 3.09, 10.025], [6.581, 5.103, 5.551], [7.075, 1.338, 7.861], [5.059, 8.904, 5.426], [7.426, 7.683, 5.59], [5.05, 8.449, 10.048], [2.674, 8.105, 11.116], [7.368, 0.942, 10.07], [6.04, 3.908, 11.527], [0.003, 4.905, 6.138], [1.467, 10.311, 6.888], [2.9, 5.617, 5.932], [6.392, 8.9, 7.731], [5.436, 4.038, 6.016], [6.165, 5.527, 11.407], [1.981, 4.309, 11.666], [4.475, 3.495, 11.913], [0.161, 3.307, 5.985], [8.515, 2.015, 5.812], [7.058, 3.444, 12.661], [0.508, 7.506, 12.558], [9.824, 1.375, 10.538], [2.767, 2.546, 9.921], [1.218, 0.677, 13.697], [6.158, 1.71, 9.171], [7.073, 1.446, 6.242], [10.377, 5.223, 7.737], [4.625, 1.343, 8.44], [3.629, 8.592, 6.096], [8.934, 5.019, 9.881], [6.535, 8.962, 6.092], [9.963, 1.967, 6.515], [4.356, 5.309, 8.356], [0.32, 2.332, 15.912], [9.2, 5.596, 5.417], [3.86, 5.803, 15.305], [3.418, 0.025, 10.328], [3.93, 9.152, 11.065], [9.152, 9.971, 8.665], [1.372, 5.433, 5.464], [4.016, 4.548, 5.345], [2.956, 5.472, 7.558], [5.168, 4.098, 7.632], [2.117, 0.875, 7.962], [10.126, 0.455, 13.973], [3.246, 7.139, 5.524], [9.157, 5.873, 8.59], [8.252, 9.021, 15.734], [4.374, 7.315, 23.655], [4.433, 3.64, 19.979], [0.876, 10.129, 23.61], [5.972, 10.368, 19.466], [9.171, 1.167, 18.301], [0.876, 3.509, 22.12], [4.376, 8.761, 22.133], [2.23, 0.538, 14.906], [6.128, 4.924, 21.638], [9.854, 5.087, 19.452], [6.501, 6.825, 18.844], [1.036, 8.342, 15.754], [4.375, 3.508, 22.122], [2.665, 8.598, 18.004], [0.793, 3.779, 20.122], [6.128, 10.174, 21.648], [0.875, 4.875, 23.595], [7.873, 10.129, 23.609], [7.878, 4.876, 23.595], [2.626, 4.923, 21.639], [7.928, 4.076, 19.871], [0.708, 5.995, 16.47], [2.575, 10.044, 19.521], [7.873, 2.071, 23.651], [4.118, 0.594, 18.854], [7.873, 7.316, 23.654], [6.58, 1.6, 18.877], [6.124, 6.171, 23.225], [7.884, 8.086, 17.808], [4.373, 2.069, 23.653], [0.876, 8.763, 22.135], [1.133, 3.951, 16.445], [8.016, 2.74, 17.992], [2.626, 2.394, 21.838], [9.626, 7.648, 21.843], [7.875, 8.762, 22.134], [9.624, 10.175, 21.653], [6.009, 4.95, 19.436], [6.124, 7.648, 21.842], [2.625, 10.175, 21.651], [9.624, 6.17, 23.225], [9.624, 0.928, 23.234], [2.625, 6.171, 23.225], [9.832, 9.195, 17.773], [0.806, 6.79, 14.556], [0.875, 2.071, 23.65], [9.89, 10.284, 19.522], [6.125, 0.924, 23.232], [1.584, 9.989, 12.569], [0.758, 7.637, 17.754], [2.3, 3.441, 17.991], [0.834, 8.794, 19.989], [9.254, 6.687, 14.451], [3.18, 4.475, 15.877], [6.022, 9.16, 17.806], [9.624, 2.396, 21.839], [4.379, 10.127, 23.607], [4.119, 5.971, 19.18], [4.376, 4.875, 23.595], [4.433, 8.846, 20.042], [9.337, 6.85, 18.557], [7.9, 2.207, 16.09], [4.605, 7.657, 18.286], [9.626, 4.923, 21.638], [6.123, 2.396, 21.839], [7.874, 3.51, 22.121], [2.626, 7.649, 21.843], [1.108, 0.787, 19.34], [2.576, 4.62, 19.533], [2.625, 0.926, 23.233], [7.879, 9.303, 19.783], [0.875, 7.315, 23.654], [3.322, 9.103, 15.245], [1.238, 6.08, 19.066], [7.411, 6.774, 16.265], [4.422, 2.5, 17.478], [4.267, 6.937, 16.441], [9.996, 3.851, 12.276], [7.205, 4.487, 15.269], [9.697, 4.041, 17.784], [5.178, 5.462, 14.422], [0.273, 3.469, 9.871], [9.594, 0.567, 16.115], [8.695, 5.99, 12.062], [8.655, 1.695, 12.543], [5.164, 6.914, 12.794], [7.027, 7.544, 13.641], [1.409, 2.163, 12.978], [6.334, 4.084, 17.662]]}, "structure_after_r2SCAN": {"cell_angstrom": [10.5, 10.5, 29.0], "elements": "O Si Si O Si Si O O O O O O O O Si Si O Si O O Si O Si O O O O O O O O O Si Si Si Si O Si O O O O O O O O O Si Si Si O O Si O Si Si Si O O Si O Si O O O O O O O O Si O O O O Hf O Hf Hf O O Hf O O Hf O O O O O O O O O Hf O O O O Hf Hf O Hf Hf Hf O O Hf O Hf O O Hf Hf Hf O Hf O Hf Hf O Hf O O O O O O O O O O O O Hf O O Hf O O Hf Hf O O Sr O O Sr O O Sr O O Sr Eu Sr Sr Eu O O O", "tags": "00111101010010011110101010000111100000111001111110000100010111100000100121211221211121122222111212121221122221222221121211111112212111122221121211111111111111111", "positions_angstrom": [[3.792, 8.636, 7.732], [7.759, 6.128, 5.999], [8.907, 0.906, 9.297], [4.62, 9.104, 12.501], [10.314, 8.83, 8.889], [1.318, 8.574, 11.632], [2.529, 9.743, 5.803], [3.843, 4.972, 9.853], [0.84, 8.974, 7.606], [9.645, 7.377, 8.963], [9.82, 1.981, 8.135], [0.315, 0.647, 6.115], [0.485, 9.078, 10.322], [5.934, 2.507, 5.709], [5.158, 8.145, 8.473], [8.031, 7.417, 14.826], [1.06, 4.514, 14.144], [3.196, 1.128, 9.166], [3.018, 6.586, 14.088], [5.305, 6.587, 8.091], [0.995, 3.574, 12.842], [7.894, 6.068, 7.61], [3.311, 3.782, 10.847], [7.062, 10.428, 5.663], [6.1, 3.033, 9.988], [6.581, 5.103, 5.551], [7.075, 1.338, 7.861], [5.059, 8.904, 5.426], [7.426, 7.683, 5.59], [5.103, 8.464, 10.044], [2.756, 8.036, 11.01], [7.337, 0.847, 10.051], [6.072, 3.831, 11.474], [0.003, 4.905, 6.138], [1.467, 10.311, 6.888], [2.9, 5.617, 5.932], [6.392, 8.9, 7.731], [5.436, 4.038, 6.016], [6.241, 5.428, 11.283], [1.978, 4.262, 11.626], [4.496, 3.453, 11.866], [0.161, 3.307, 5.985], [8.515, 2.015, 5.812], [7.082, 3.34, 12.601], [0.592, 7.403, 12.456], [9.792, 1.333, 10.531], [2.776, 2.544, 9.883], [1.353, 0.559, 13.589], [6.149, 1.648, 9.167], [7.073, 1.446, 6.242], [10.377, 5.223, 7.737], [4.625, 1.343, 8.44], [3.629, 8.592, 6.096], [8.943, 4.973, 9.848], [6.535, 8.962, 6.092], [9.963, 1.967, 6.515], [4.356, 5.309, 8.356], [0.379, 2.172, 15.586], [9.2, 5.596, 5.417], [3.921, 5.579, 15.103], [3.439, 0.015, 10.303], [3.956, 9.155, 11.056], [9.156, 9.947, 8.642], [1.372, 5.433, 5.464], [4.016, 4.548, 5.345], [2.956, 5.472, 7.558], [5.168, 4.098, 7.632], [2.117, 0.875, 7.962], [10.267, 0.226, 13.77], [3.246, 7.139, 5.524], [9.157, 5.873, 8.59], [8.294, 8.805, 15.616], [4.469, 6.957, 23.401], [4.515, 3.285, 19.737], [0.972, 9.771, 23.356], [6.056, 10.036, 19.232], [9.267, 0.901, 18.164], [0.971, 3.151, 21.866], [4.472, 8.403, 21.879], [2.339, 0.417, 14.832], [6.223, 4.566, 21.385], [9.948, 4.741, 19.235], [6.59, 6.469, 18.651], [1.084, 8.18, 15.633], [4.47, 3.15, 21.868], [2.775, 8.243, 17.814], [0.887, 3.427, 19.876], [6.223, 9.816, 21.395], [0.97, 4.516, 23.341], [7.969, 9.77, 23.356], [7.973, 4.518, 23.341], [2.721, 4.565, 21.385], [8.014, 3.711, 19.627], [0.793, 5.803, 16.308], [2.684, 9.692, 19.29], [7.968, 1.713, 23.397], [4.209, 0.229, 18.591], [7.968, 6.957, 23.4], [6.656, 1.237, 18.58], [6.22, 5.813, 22.971], [7.971, 7.762, 17.673], [4.469, 1.711, 23.399], [0.971, 8.404, 21.882], [1.174, 3.741, 16.253], [8.086, 2.42, 17.76], [2.722, 2.036, 21.584], [9.721, 7.29, 21.59], [7.971, 8.404, 21.88], [9.72, 9.816, 21.4], [6.081, 4.598, 19.214], [6.22, 7.29, 21.588], [2.72, 9.817, 21.397], [9.72, 5.811, 22.971], [9.719, 0.569, 22.98], [2.72, 5.812, 22.971], [9.893, 8.872, 17.621], [0.873, 6.647, 14.435], [0.971, 1.713, 23.396], [9.986, 9.975, 19.311], [6.22, 0.565, 22.978], [1.786, 9.867, 12.489], [0.836, 7.348, 17.641], [2.38, 3.151, 17.732], [0.931, 8.454, 19.753], [9.337, 6.547, 14.313], [3.223, 4.248, 15.635], [6.104, 8.807, 17.612], [9.72, 2.038, 21.586], [4.475, 9.769, 23.353], [4.213, 5.611, 18.944], [4.472, 4.516, 23.342], [4.529, 8.511, 19.814], [9.424, 6.518, 18.39], [8.023, 1.893, 15.862], [4.713, 7.306, 18.096], [9.721, 4.565, 21.384], [6.219, 2.037, 21.585], [7.969, 3.152, 21.867], [2.721, 7.291, 21.589], [1.218, 0.404, 19.015], [2.666, 4.277, 19.298], [2.72, 0.567, 22.979], [7.96, 8.968, 19.561], [0.971, 6.957, 23.4], [3.387, 8.924, 15.195], [1.317, 5.73, 18.866], [7.473, 6.518, 16.084], [4.474, 2.152, 17.211], [4.364, 6.671, 16.249], [10.012, 3.681, 12.234], [7.252, 4.238, 15.106], [9.77, 3.752, 17.539], [5.239, 5.267, 14.21], [0.266, 3.415, 9.864], [9.775, 0.245, 15.957], [8.712, 5.869, 12.018], [8.652, 1.54, 12.589], [5.161, 6.831, 12.637], [7.095, 7.411, 13.493], [1.524, 2.041, 12.854], [6.403, 3.748, 17.44]]}, "run_times": ["melt and quench of 2 cells with the learned potential PET-MAD, 64 runs (161 atoms): 1,931 to 5,747 s each on 4 vCPUs (AMD EPYC, Intel Xeon).", "r²SCAN relaxation in VASP, 128 runs (161 atoms): 1,063 to 5,224 s each on 16 vCPUs (AMD EPYC, Intel Xeon).", "HSE06 single point in VASP, 4 runs (161 atoms): 1,303 to 2,457 s each on 16 vCPUs (AMD EPYC, Intel Xeon)."]}